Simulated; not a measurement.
{"formula": "Na2LiTlCl4", "space_group": "Cmcm", "property": "Bader charges", "method": {"name": "r²SCAN+rVV10, with Bader's analysis of the density", "program": "our DFT code", "known_error": "In our tests on over 100 crystals, our DFT code's and VASP's mean charges of an element differed by 0.01 e in the median, and by about 0.3 e at most, in perchlorates, where our DFT code's match a calculation with all the electrons."}, "notes": ["A Bader charge is not an oxidation state: in a salt it's usually smaller, and in an alloy it also counts how the atoms share the space.", "Our own script averages the atoms' charges, and gives any maximum of the density on a bond between two like atoms of a non-metal or metalloid to those atoms.", "The values leave out spin–orbit coupling.", "The remaining notes are on the crystal's structure and ground state.", "Without spin–orbit coupling, the gap in r²SCAN+rVV10 of a halide of Tl or Pb is typically about 10% too narrow.", "With spin–orbit coupling a gap in r²SCAN+rVV10 is usually too narrow, so it needn't be nearer the real one than the gap without."], "structure": {"cell": {"a": 4.008, "b": 13.733, "c": 13.674}, "sites": [["Na", "8f", 0, 0.3719, 0.048], ["Li", "4c", 0, 0.8411, 0.25], ["Tl", "4c", 0, 0.1141, 0.25], ["Cl", "4a", 0, 0, 0], ["Cl", "4c", 0, 0.429, 0.25], ["Cl", "8f", 0, 0.2594, 0.616]], "relaxed_in": "r²SCAN+rVV10", "starting_structure": "a calculated one from the Alexandria database"}, "values": {"mean_charges_e": {"Na": 0.88, "Li": 0.89, "Tl": 0.75, "Cl": -0.85}, "mean_basin_volumes_Å3": {"Na": 9.1, "Li": 3.4, "Tl": 30.7, "Cl": 34.0}}, "ground_state": {"method": "r²SCAN+rVV10", "program": "our DFT code", "energy_above_hull_meV_per_atom": 27, "magnetic_order": "none"}, "run_times": {"this_property": ["Our DFT code, r²SCAN+rVV10 single point with Bader charges (16 atoms, 96 k-points): 51 s on 4 vCPUs (Intel Xeon)."]}}